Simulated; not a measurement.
{"formula": "Cu3NbSe2S2", "space_group": "Cmm2", "property": "point defect", "of": {"defect": "S vacancy"}, "method": {"name": "DD-RSH-CAM supercell at one k-point, with the atoms held where r²SCAN left them after a search in PBEsol, and corrected for its size", "program": "VASP 6.6.1, with our DFT code for the band gap and the permittivities, and pydefect 0.10.1 for the correction", "known_error": "Seven anion vacancies' levels were 0.2 eV from measured ones on average."}, "notes": ["Charges from +2 to −2 were calculated, in a supercell of 48 atoms whose images lie 9.8 Å apart. There, at one mean-value k-point, away from Γ, VASP relaxed eleven defect structures with PBEsol, and then, with r²SCAN, the best at each charge that the defect held. A relaxation stops, often at its first step in the second functional, once it is predicted to gain under 4 meV more in the first or 8 meV in the second, and that gain is counted. One that runs out of steps may have up to 50 meV left. The size correction (after Kumagai and Oba) uses a static permittivity of 6.8 to 6.9 by axis.", "The remaining notes are on the crystal's structure and ground state.", "r²SCAN puts Cu's and Ag's filled d levels too high, so such a compound's gap is typically 0.6 to 1.1 eV too narrow, and can close."], "caution": "Some of these results are doubtful; see the notes after them.", "values": {"host_band_gap_eV": 2.78, "stable_charges": [1, 0, -1], "transition_levels": [{"charges": "+1/0", "above_valence_band_eV": 1.04, "below_conduction_band_eV": 1.73}, {"charges": "0/-1", "above_valence_band_eV": 2.63, "below_conduction_band_eV": 0.15}]}, "structure": {"cell": {"a": 7.763, "b": 8.004, "c": 5.568}, "sites": [["Cu", "2a", 0, 0, 0], ["Cu", "4c", 0.25, 0.25, 0.4815], ["Nb", "2a", 0, 0, 0.4952], ["Se", "4d", 0.2585, 0, 0.7445], ["S", "4e", 0, 0.2344, 0.2519]], "relaxed_in": "r²SCAN", "starting_structure": "a calculated one from the Materials Project"}, "ground_state": {"method": "r²SCAN", "program": "our DFT code", "energy_above_hull_meV_per_atom": 0, "magnetic_order": "none"}, "notes_on_the_results": {"notes": ["VASP then ran DD-RSH-CAM on five of the defect's structures and on the perfect cell, with the atoms held. Those are the states that were stable in r²SCAN or might become so, and the hybrid hasn't tested any other charge. The valence-band top is the perfect cell's highest level, moved by r²SCAN's step from its k-point to the true top, and the gap of 2.8 eV is DD-RSH-CAM's by our DFT code. DD-RSH-CAM's share of exact exchange falls from 100% at short range to 15% at long range, which is the inverse of the crystal's electronic permittivity, and is half way between at 0.4 Å. Where a band edge is made of d levels whose shell isn't full, DD-RSH-CAM's gap can be far too wide: by 1 to 3 eV in the monoxides from MnO to NiO (Liu et al., 2020, J. Phys.: Condens. Matter 32, 015502). In our tests it is 0.7 eV too wide in TiO₂, whose shell is empty, and in LiCoO₂, whose cobalt has no moment, it is 6.5 eV where HSE06 gives 4.2. In our tests DD-RSH-CAM gives Cu₂O its measured gap, but makes those of CuCl, CuBr and CuI 0.5 to 0.8 eV too wide.", "As the Fermi level rises through the gap, the defect's charge goes from +1 to 0, then −1. (+1/0) lies 1.04 eV above the valence-band top and 1.73 eV below the conduction-band bottom. (0/−1) lies 2.63 eV above the valence-band top and 0.15 eV below the conduction-band bottom.", "Counting from the valence-band top, the study from r²SCAN's energies, in HSE06's gap of 2.3 eV, has (+1/0) at 1.00 eV; (0/−1) at 2.03 eV. That puts (+1/0) 1.32 eV and (0/−1) 0.28 eV below HSE06's conduction-band bottom.", "At a charge of +1, with one unpaired electron and 81% of the atoms' spin on one Nb, its nearest Nb (at first 2.31 Å away) moves by under 0.05 Å on average, and its 3 nearest Cu (at first 2.33 Å away) move about 0.45 Å outwards. At a charge of 0, its nearest Nb (at first 2.31 Å away) moves about 0.15 Å outwards, and its 3 nearest Cu (at first 2.33 Å away) move about 0.05 Å inwards. At a charge of −1, with one unpaired electron and 73% of the atoms' spin on one Nb, its nearest Nb (at first 2.31 Å away) moves about 0.05 Å outwards, and its 3 nearest Cu (at first 2.33 Å away) move by up to 0.1 Å outwards and 0.4 Å inwards.", "At a charge of −1, DD-RSH-CAM leaves a force of 1.2 eV/Å, net of any in the perfect cell, on an atom, so that state might gain up to some tenths of an eV by relaxing."]}, "run_times": {"this_property": ["Our DFT code, r²SCAN DFPT permittivity and Born charges with their ground state (8 atoms, 96 k-points, further k-points of its own for the field's response): 21 s on 16 vCPUs (AMD EPYC).", "Our DFT code, RPA@r²SCAN dielectric matrix at one q-point with its ground state (8 atoms, 2 k-points, 722 empty bands, 150 eV screening cutoff): 11 s on 16 vCPUs (AMD EPYC).", "Our DFT code, DD-RSH-CAM single point (8 atoms, 54 k-points): 45 s on 16 vCPUs (AMD EPYC).", "Our DFT code, DD-RSH-CAM's screened stand-in single point with band energies (8 atoms, 54 k-points, bands at 7 k-points): 83 s on 16 vCPUs (AMD EPYC).", "Our DFT code, r²SCAN single point (8 atoms, 48 k-points): 9 s on 4 vCPUs (AMD EPYC).", "Our DFT code, HSE06 single point with band energies (8 atoms, 54 k-points, bands at 7 k-points): 76 s on 16 vCPUs (AMD EPYC).", "Our DFT code, r²SCAN single point with band energies (8 atoms, 108 k-points, bands at 4 k-points): 10 s on 4 vCPUs (AMD EPYC).", "Our DFT code, r²SCAN DFPT Γ-point phonons, permittivity and Born charges with their ground state (8 atoms, 96 k-points, further k-points of its own for the field's response): 42 s on 16 vCPUs (AMD EPYC).", "pydefect, finite-size charge corrections, 17 runs: 2 s each on 4 vCPUs, summing to 34 s.", "Its runs, timed or not, include those on the perfect crystal, and the semilocal search for the defect's structures."]}}